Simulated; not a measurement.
{"formula": "Sr4AsBr5", "space_group": "C2/m", "property": "spin–orbit splittings at the band edges", "method": {"name": "r²SCAN with spin–orbit coupling", "program": "dft", "known_error": "In our tests on 11 semiconductors with no atom heavier than tellurium, r²SCAN's split-off energies were typically 5% under the measured ones (in Carrier and Wei, arXiv:cond-mat/0403409), while its gaps are usually too narrow, and its spin splittings have had only one test against measurement (Sakano et al., arXiv:1205.3005)."}, "notes": ["The bands, and so the gap, were made self-consistent with spin–orbit coupling, with no atom moved.", "The crystal has an inversion, which with time reversal keeps every level twofold, so no band's spins are split.", "Coordinates of k are in the reciprocal axes of the conventional cell.", "The remaining notes are on the crystal's structure and ground state.", "The gap of a halide in r²SCAN+rVV10 is typically 25 to 35% too narrow, by our tests."], "structure": {"cell": {"a": 19.257, "b": 4.507, "c": 8.607, "beta": 108.7}, "sites": [["Sr", "4i", 0.168, 0, 0.1256], ["Sr", "4i", 0.497, 0, 0.7568], ["As", "2a", 0, 0, 0], ["Br", "2c", 0, 0, 0.5], ["Br", "4i", 0.3318, 0, 0.1305], ["Br", "4i", 0.3285, 0, 0.6358]], "relaxed_in": "r²SCAN+rVV10", "starting_structure": "a calculated one from the Alexandria database"}, "values": {"r²SCAN_gap_without_the_coupling_eV": 2.19, "r²SCAN_gap_with_the_coupling_eV": 2.18, "valence_top_at": "Γ", "conduction_bottom_at": "zone-boundary point k = (1, 0, 0)", "valence_spin_splitting_meV": 0, "valence_spin_splitting_coefficient_α_eV_Å": 0, "conduction_spin_splitting_meV": 0, "conduction_spin_splitting_coefficient_α_eV_Å": 0}, "ground_state": {"method": "r²SCAN+rVV10", "program": "dft", "energy_above_hull_meV_per_atom": 20, "magnetic_order": "none"}, "notes_on_the_results": {"notes": ["Without the coupling, neither edge is a threefold level that lies clear of the other bands, so no split-off energy is given."]}, "run_times": {"this_property": ["r²SCAN single point, 2 runs (10 atoms): 12 s (36 k-points) and 25 s (135 k-points) on 4 vCPUs (Intel Xeon).", "r²SCAN single point with band energies (10 atoms, 36 k-points, bands at 65 k-points): 6 s on 16 vCPUs (AMD EPYC).", "r²SCAN single point with band energies (10 atoms, 36 k-points, bands at 10 k-points): 12 s on 4 vCPUs (Intel Xeon).", "r²SCAN+SOC single point with band energies (10 atoms, 36 k-points, with a search for the band edges over many further k-points): 11 s on 16 vCPUs (AMD EPYC).", "Together these used 7.8 vCPU-minutes."]}}